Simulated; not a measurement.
{"formula": "Sr2P4O12·6H2O", "space_group": "P-1", "property": "band gap under pressure", "method": {"name": "r²SCAN, from cells of slightly less and more volume with the shape and atoms relaxed, at 0 K", "program": "dft", "known_error": "In our tests of r²SCAN on nine mostly stiff crystals without moments, the gap's dE/d ln V was on average 1.0 eV from the measured one and its dE/dP 7 meV per GPa, though a soft crystal's error per GPa can be many times that."}, "notes": ["The remaining notes are on the crystal's structure and ground state.", "The gap in r²SCAN is typically 20 to 30% too narrow, by our tests."], "caution": "The crystal's structure or ground state is in some doubt; see the notes after the results.", "structure": {"cell": {"a": 6.617, "b": 7.335, "c": 8.576, "alpha": 102.08, "beta": 109.91, "gamma": 95.35}, "sites": [["Sr", "2i", 0.096, 0.254, 0.1912], ["H", "2i", 0.2306, 0.5108, 0.7407], ["H", "2i", 0.2517, 0.4665, 0.9129], ["H", "2i", 0.2823, 0.1442, 0.8972], ["H", "2i", 0.341, 0.3264, 0.5717], ["H", "2i", 0.3433, 0.5317, 0.5556], ["H", "2i", 0.4772, 0.2959, 0.0415], ["P", "2i", 0.2593, 0.8035, 0.2609], ["P", "2i", 0.3434, 0.9076, 0.6263], ["O", "2i", 0.1393, 0.8973, 0.1275], ["O", "2i", 0.1949, 0.9171, 0.7228], ["O", "2i", 0.2016, 0.8872, 0.4274], ["O", "2i", 0.2442, 0.4127, 0.5332], ["O", "2i", 0.2356, 0.595, 0.2239], ["O", "2i", 0.2425, 0.5714, 0.8575], ["O", "2i", 0.3177, 0.2592, 0.9896], ["O", "2i", 0.4813, 0.1192, 0.6756], ["O", "2i", 0.4946, 0.7677, 0.6385]], "relaxed_in": "r²SCAN", "starting_structure": "a calculated one from the Materials Project"}, "values": {"gap_slope_with_pressure_meV_per_GPa": 81.8, "gap_slope_with_log_volume_eV": -3.39, "least_direct_gap_slope_with_log_volume_eV": -2.44, "hydrostatic_bulk_modulus_GPa": 41.4}, "ground_state": {"method": "r²SCAN", "program": "dft", "energy_above_hull_meV_per_atom": 25, "band_gap_eV": 6.18, "magnetic_order": "none"}, "notes_on_the_results": {"notes": ["With 2% less and more volume (steps of 0.02 in ln V), and the shape and atoms relaxed, the pressure changes by +0.86 and −0.80 GPa, which is a bulk modulus of 41.4 GPa. Each 1% of volume changes a by 0.57%, b by 0.24% and c by 0.22%, and the angles too.", "The r²SCAN gap changes by +66 meV when squeezed and by −69 meV when stretched, so dE/d ln V is −3.39 eV and dE/dP is 81.8 meV per GPa.", "The least direct gap changes by +46 meV when squeezed and by −52 meV when stretched, so its dE/d ln V is −2.44 eV and its dE/dP is 58.9 meV per GPa.", "The remaining notes are on the crystal's structure and ground state.", "The crystal lies 25 meV per atom above another structure of this formula, one built by analogy with a form of CaH₆P₂O₉, in space group P-1 too but with its atoms arranged differently."]}, "run_times": {"this_property": ["r²SCAN relaxation in a fixed cell, 11 runs (36 atoms, 112 k-points): from 17 s (4 steps) to 3.9 min (10 steps) on 16 vCPUs, summing to 12 min.", "r²SCAN single point with band energies, 3 runs (36 atoms, 36 k-points, bands at 53 k-points): 8 to 21 s each on 16 vCPUs, summing to 46 s.", "Together these used 3.4 vCPU-hours."]}}